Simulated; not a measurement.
{"material": "amorphous C₈₈H₁₂ at 2.746 g/cm³", "family": "covalent amorphous films", "design": {"base": "C", "second": "H", "second_percent": 12, "third": null, "third_percent": 0, "fourth": null, "fourth_percent": 0, "packing": 85}, "nominal_atomic_percent": {"C": 88.0, "H": 12.0}, "method": "One cell of this glass, which learned potentials quenched from the melt and DFT then relaxed. One cell's values scatter about the glass's. Springs hindered gas molecules from forming while it was hot, and where there is Si they also hinder any O from bonding to C or H. The density is an input. So fast a quench leaves far more dangling bonds than a real film has, and the composition may really crystallise or unmix. VASP then calculated the cells in r²SCAN+rVV10 at one k-point, without spin. A cell counts as relaxed if no force is over 0.15 eV/Å. A learned potential proposes how the ions follow a strain or a field, and directions in which it slides are pinned. That can leave one cell's modulus a fifth too high. The moduli are Voigt's averages, an upper bound. Neighbours are counted within 0.4 Å of the sum of their covalent radii but not across four-membered rings, and their means are over the atoms other than hydrogen. The mean bond length averages each kind of bond's median, and leaves out bonds to hydrogen. The formation energy is from the elements' crystals and molecules, whose runs had their own cutoff and k-meshes, with no correction. The electrons' responses are plain r²SCAN's. The spectrum is of independent electrons on a finer mesh, with the empty bands raised by HSE06's shift. The index is at 633 nm, from ε∞ in a finite field, with that spectrum's dispersion. A defect's absorption can pull a cell's index below √ε∞.", "check_against_measurements": {"summary": "Against measurements on deposited films, at their measured densities, this method's mean error, and its root-mean-square error in a change, were: Young's modulus 15% high and 31% (9 cases, and 4 with no value); index 31% high and 76% (10 cases, and 7 with no value); dielectric constant κ 4% low and 23% (13 cases, and 1 with no value). Over amorphous materials of all sorts, they were 1% high and 2% for 50 bond lengths, and 1% high and 13% for 53 coordination numbers. The index did no better than predicting no change. No formation energy or thermal conductivity was compared.", "properties": {"Young's modulus": {"bar": "missed, with an error in a change of 31%, against a bar of 22% and 143% for predicting no change", "least_change_taken_as_resolved": "37%"}, "dielectric constant κ": {"bar": "missed, with an error in a change of 23%, against a bar of 15% and 40% for predicting no change", "least_change_taken_as_resolved": "27%"}, "mean bond length": {"bar": "missed, with an error in a change of 2.7% among films, against a bar of 2% and 22% for predicting no change", "least_change_taken_as_resolved": "4%"}, "mean coordination number": {"bar": "missed, with an error in a change of 13% (15% among films), against a bar of 10% and 69% for predicting no change", "least_change_taken_as_resolved": "17%"}}, "failed": {"refractive index": "an error in a change of 76%, against a bar of 3.5% and 18% for predicting no change"}}, "atoms_in_the_cell": {"C": 94, "H": 12}, "density_g_per_cm3": 2.746, "youngs_modulus_gpa": 488.246, "mean_coordination": 3.553, "mean_bond_length_angstrom": 1.502, "formation_energy_ev_per_atom": 0.539, "pressure_gpa": 9.552, "bulk_modulus_gpa": 289.125, "shear_modulus_gpa": 200.339, "hse06_gap_between_levels_at_gamma_ev": 0.444, "failures": ["It gave no response to a field. Its gap in r²SCAN is under 0.25 eV, which is too narrow for a finite field."], "structure_from_the_learned_potential": {"cubic_cell_side_angstrom": 8.837, "positions_angstrom": {"C": [[5.883, 1.512, 7.237], [6.626, 7.395, 3.913], [7.996, 6.296, 0.849], [7.633, 0.334, 6.211], [3.115, 3.521, 6.008], [3.358, 0.261, 2.991], [0.063, 3.323, 4.629], [2.604, 4.958, 8.212], [1.106, 4.372, 4.714], [1.17, 6.706, 3.9], [3.526, 5.452, 2.337], [7.232, 0.535, 1.893], [0.768, 0.545, 2.647], [7.693, 1.657, 5.821], [8.676, 2.106, 0.759], [5.566, 3.88, 1.57], [1.333, 2.969, 7.927], [0.438, 7.857, 8.342], [1.938, 8.705, 3.003], [4.158, 7.635, 4.966], [1.007, 1.662, 1.651], [1.442, 8.322, 0.522], [6.309, 6.7, 5.164], [7.901, 7.273, 8.646], [1.334, 1.588, 5.871], [4.921, 7.561, 0.005], [6.394, 0.156, 7.01], [0.799, 6.11, 6.527], [2.014, 4.077, 7.061], [4.562, 4.03, 6.58], [5.887, 3.375, 0.015], [5.618, 7.901, 3.061], [2.469, 7.076, 0.781], [1.26, 6.787, 7.753], [6.323, 1.947, 8.826], [4.696, 5.623, 6.833], [7.926, 3.333, 3.675], [3.533, 8.687, 5.581], [3.002, 2.762, 0.855], [5.174, 8.763, 0.808], [2.256, 1.911, 8.505], [7.447, 1.508, 0.859], [5.871, 7.861, 7.588], [8.053, 4.098, 8.047], [1.61, 0.896, 0.526], [2.656, 7.34, 7.394], [3.542, 4.938, 3.775], [4.893, 2.161, 3.552], [4.98, 6.602, 5.648], [6.262, 2.253, 5.941], [3.554, 1.57, 3.689], [2.814, 6.591, 2.124], [6.731, 5.862, 1.322], [3.12, 1.332, 7.393], [6.003, 8.685, 1.93], [5.032, 2.72, 2.317], [3.569, 4.072, 0.164], [7.278, 6.585, 6.137], [1.216, 4.916, 6.12], [6.751, 4.327, 8.217], [3.467, 6.059, 7.565], [1.578, 5.951, 0.166], [4.57, 3.361, 8.016], [7.898, 4.265, 2.645], [6.856, 6.753, 7.531], [4.497, 1.736, 7.812], [1.977, 7.294, 3.07], [1.309, 0.261, 6.155], [1.987, 2.805, 2.019], [0.872, 5.336, 3.662], [4.96, 1.293, 0.328], [0.058, 8.385, 5.868], [0.096, 7.443, 4.562], [5.994, 5.598, 7.951], [7.902, 7.855, 3.663], [5.464, 6.066, 0.506], [4.21, 2.098, 1.308], [5.328, 1.598, 4.894], [2.63, 3.849, 4.412], [5.869, 3.698, 5.822], [8.634, 6.902, 5.848], [2.67, 8.666, 6.734], [8.258, 0.045, 2.749], [0.257, 5.047, 2.451], [4.35, 8.045, 3.586], [0.111, 3.061, 8.511], [3.519, 7.179, 8.569], [3.753, 1.238, 5.149], [0.093, 2.224, 5.492], [2.455, 2.593, 3.49], [2.843, 2.036, 6.067], [4.43, 4.92, 1.187], [0.367, 5.743, 1.168], [6.73, 4.668, 1.994]], "H": [[0.25, 8.762, 7.808], [1.446, 3.742, 1.972], [5.75, 3.92, 4.771], [7.179, 2.561, 3.693], [5.759, 0.624, 4.671], [1.581, 2.1, 3.886], [8.54, 4.817, 7.434], [3.671, 0.377, 1.936], [7.372, 8.1, 0.248], [6.652, 4.366, 6.132], [3.329, 5.811, 4.377], [4.563, 4.664, 3.994]]}}, "structure_relaxed_by_dft": {"cubic_cell_side_angstrom": 8.837, "positions_angstrom": {"C": [[5.882, 1.462, 7.188], [6.636, 7.371, 3.94], [7.941, 6.319, 0.871], [7.636, 0.332, 6.208], [3.116, 3.552, 6.019], [3.301, 0.207, 3.248], [0.061, 3.353, 4.636], [2.601, 4.968, 8.227], [1.089, 4.403, 4.735], [1.234, 6.721, 3.917], [3.58, 5.396, 2.337], [7.225, 0.511, 1.857], [0.835, 0.278, 2.259], [7.694, 1.681, 5.795], [8.816, 1.886, 0.551], [5.565, 3.823, 1.532], [1.346, 3.027, 7.852], [0.338, 7.864, 8.403], [2.069, 8.63, 2.944], [4.187, 7.691, 5.096], [1.026, 1.684, 1.657], [1.251, 8.398, 0.735], [6.381, 6.743, 5.214], [7.808, 7.273, 8.629], [1.341, 1.611, 5.883], [4.903, 7.504, 8.813], [6.41, 0.119, 6.898], [0.832, 6.149, 6.551], [2.023, 4.124, 7.058], [4.571, 4.03, 6.584], [5.894, 3.318, 0.017], [5.609, 7.868, 3.107], [2.448, 7.065, 0.823], [1.237, 6.825, 7.811], [6.341, 1.88, 8.824], [4.707, 5.573, 6.929], [7.924, 3.366, 3.686], [3.578, 8.757, 5.655], [2.987, 2.793, 0.802], [5.183, 8.69, 0.792], [2.239, 1.993, 8.468], [7.475, 1.392, 0.796], [5.736, 7.682, 7.313], [8.056, 4.083, 8.075], [1.374, 1.06, 0.382], [2.636, 7.376, 7.438], [3.608, 4.922, 3.791], [4.901, 2.159, 3.509], [5.092, 6.839, 5.985], [6.273, 2.255, 5.917], [3.547, 1.57, 3.715], [2.838, 6.504, 2.123], [6.691, 5.857, 1.339], [3.109, 1.352, 7.405], [5.954, 8.644, 1.94], [5.003, 2.68, 2.275], [3.57, 4.054, 0.157], [7.347, 6.541, 6.135], [1.227, 4.959, 6.134], [6.752, 4.276, 8.232], [3.447, 6.06, 7.615], [1.552, 5.969, 0.197], [4.582, 3.318, 8.005], [7.879, 4.314, 2.667], [6.859, 6.692, 7.52], [4.505, 1.698, 7.799], [2.083, 7.221, 3.071], [1.314, 0.294, 6.171], [1.981, 2.813, 2.023], [0.873, 5.371, 3.676], [4.99, 1.241, 0.307], [0.063, 8.393, 5.863], [0.141, 7.467, 4.555], [5.994, 5.54, 7.97], [7.923, 7.828, 3.63], [5.449, 6.039, 0.502], [4.118, 1.953, 1.323], [5.313, 1.643, 4.874], [2.64, 3.864, 4.433], [5.887, 3.705, 5.826], [8.688, 6.92, 5.858], [2.677, 8.724, 6.782], [8.256, 8.776, 2.66], [0.228, 5.105, 2.464], [4.366, 8.036, 3.701], [0.132, 3.041, 8.449], [3.484, 7.183, 8.611], [3.781, 1.301, 5.183], [0.079, 2.231, 5.472], [2.449, 2.592, 3.509], [2.851, 2.073, 6.085], [4.446, 4.875, 1.171], [0.332, 5.776, 1.179], [6.706, 4.645, 1.987]], "H": [[0.204, 8.752, 7.826], [1.442, 3.752, 2.001], [5.804, 3.956, 4.772], [7.187, 2.577, 3.668], [5.708, 0.654, 4.634], [1.578, 2.075, 3.895], [8.546, 4.858, 7.531], [3.611, 1.118, 1.769], [7.218, 8.09, 0.185], [6.67, 4.362, 6.16], [3.476, 5.819, 4.402], [4.606, 4.563, 3.992]]}}, "run_times": ["melt and quenches on learned NEPs in LAMMPS, and an anneal on PET-MAD-S 1.6, 6 runs (105 to 112 atoms): 5,535 to 7,261 s each on 4 vCPUs (AMD EPYC).", "r²SCAN+rVV10 relaxation in VASP, 5 runs (105 to 112 atoms): 192 to 833 s each on 16 vCPUs (AMD EPYC, Intel Xeon).", "r²SCAN response to a field in VASP (112 atoms): 1,825 s on 16 vCPUs (AMD EPYC).", "r²SCAN+rVV10 force constants in VASP (112 atoms): 776 s on 16 vCPUs (AMD EPYC).", "r²SCAN+rVV10 elastic constants in VASP, 5 runs (105 to 112 atoms): 635 to 820 s each on 16 vCPUs (AMD EPYC).", "HSE06 levels in VASP, 3 runs (106 to 112 atoms): 72 to 97 s each on 16 vCPUs (AMD EPYC).", "r²SCAN optical spectrum in VASP, 3 runs (106 to 112 atoms): 215 to 495 s each on 16 vCPUs (AMD EPYC).", "r²SCAN response to a field in VASP, with no result, 2 runs: 40 to 55 s each on 16 vCPUs (AMD EPYC, Intel Xeon)."]}